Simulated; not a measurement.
{"material": "amorphous Al₁O₁.₀₉N₀.₂₇ on monolayer WSe₂", "family": "amorphous insulators on monolayer channels", "design": {"channel": "WSe2", "host": "Al", "guest": null, "share": 0.3, "nitrogen": 0.2}, "what": "one periodic stack of amorphous Al₁O₁.₀₉N₀.₂₇ and monolayer WSe₂, with two interfaces", "formula": "Al64W12H8N18O73Se24", "method": "A stack is periodic, with one perfect trigonal prismatic sheet of 12 formula units between the two faces of a film of the insulator. The film was melted and quenched alone by the learned potential PET-MAD, with every mass set to 25 u, and four hydrogens on each face, which extra anions balance (two H₂O in an oxide). Restraints kept it within 21 Å, the anions apart, and each hydrogen on an anion near its face. That potential, with D3's dispersion, laid the sheet on the film and set the stack's height. Then r²SCAN+rVV10 relaxed its atoms for up to about eight steps at Γ, and r²SCAN at one other k-point lined up the sheet and the film's middle by the potentials at their atoms. The insulator's edges are medians over 6 cells of the glass alone, which PET-MAD quenched and r²SCAN relaxed. They are from PBE0 with 1/ε∞ of exact exchange, in one snapshot of PET-MAD's zero-point and 300 K vibrations. The sheet is cut from the 2H crystal, as r²SCAN+rVV10 relaxes that. Its edges are the free sheet's in HSE06, each moved as spin–orbit coupling moves r²SCAN's. The code is our DFT code, but for the crystal, the spin–orbit shifts and the glass's ε∞, which are VASP's.", "check_against_measurements": {"summary": "This method failed its check, against 20 barriers for holes by photoemission on MoS₂ and WS₂ of one or more layers. A change of insulator was 1.31 eV off (root mean square), where 0.5 was allowed and predicting no change gives 1.28. The values were 1.0 eV off, and the worst, one each of TiO₂ and ZnO, 2.5 eV. Three changes of channel on silica were 0.95 eV off, against 0.57. Six conduction edges by internal photoemission were from 0.4 eV too low to 1.4 eV too high. These figures are from before hydrogen was tethered to the anions in the melt. The channel's gap, which the barrier for electrons subtracts, is unchecked, as are the density, the permittivity and the bonds.", "properties": {}}, "caveats": ["The barriers rest on the dipoles of the film's faces, which the potential and the assumed amount of hydrogen set, and the standard errors leave that out. The potential feels no long-range field, and nothing keeps a film unpolarised. So a stack's barriers are for the film's middle, between faces whose own can differ by 2 eV. An insulator that is grown on a sheet may meet it quite differently, and its screening of the sheet's gap isn't included.", "A stack has a gap if r²SCAN gives it over 0.3 eV at its one k-point. The others are averaged in, and the mean is unsound if they are the majority.", "By our own rule, a cell is partly crystallised if its cations' strongest Bragg peak is over half a perfect crystal's. Glassy ones have 0.15 to 0.4 of it, and some lie between.", "The hybrid's gaps of these glasses can miss those of real films by about 2 eV either way. Silica's is 9.9 eV against a measured 8.9 (Afanas'ev and Stesmans, 2000).", "The quick quench leaves defects in some films, such as molecules of water, or silicon with under four anions."], "this_stack": {"electron_barrier_ev": 1.484, "hole_barrier_ev": 2.677, "r2scan_gap_at_one_k_point_ev": 1.759}, "mean_of_all_stacks": {"electron_barrier_ev": 1.09, "hole_barrier_ev": 3.073, "percent_with_a_gap": 100.0}, "partly_crystallised": false, "strongest_bragg_peak_of_the_cations": 0.163, "closest_pair_across_without_hydrogen": {"atoms": "Se–O", "angstrom": 3.03}, "hydrogens_on_no_anion": 0, "oxygens_with_two_or_more_hydrogens": 0, "quench_ps": 13.8, "structure_from_learned_potential": {"lattice_angstrom": [[11.424, 0.0, 0.0], [-5.712, 9.894, 0.0], [0.0, 0.0, 26.858]], "sites_fractional": [["W", 0.1739, 0.6804, 0.0562], ["Se", 0.8423, 0.3472, 0.9952], ["Se", 0.8397, 0.3472, 0.1194], ["W", 0.3409, 0.0148, 0.056], ["Se", 0.0074, 0.6808, 0.9946], ["Se", 0.0081, 0.6805, 0.1187], ["W", 0.1755, 0.1809, 0.058], ["Se", 0.8421, 0.8489, 0.995], ["Se", 0.8407, 0.8463, 0.1191], ["W", 0.3406, 0.5134, 0.0566], ["Se", 0.0091, 0.1833, 0.9979], ["Se", 0.0079, 0.181, 0.12], ["W", 0.5081, 0.8477, 0.056], ["Se", 0.1737, 0.5129, 0.9949], ["Se", 0.1765, 0.5167, 0.1193], ["W", 0.5081, 0.3468, 0.0565], ["Se", 0.1733, 0.0146, 0.9949], ["Se", 0.175, 0.0131, 0.1191], ["W", 0.6754, 0.6806, 0.0564], ["Se", 0.3404, 0.346, 0.9949], ["Se", 0.3429, 0.3485, 0.119], ["W", 0.8408, 0.0139, 0.0578], ["Se", 0.5078, 0.6799, 0.9945], ["Se", 0.5086, 0.6804, 0.1174], ["W", 0.6745, 0.1801, 0.0568], ["Se", 0.341, 0.8475, 0.994], ["Se", 0.3408, 0.8485, 0.1169], ["W", 0.8415, 0.514, 0.0568], ["Se", 0.5089, 0.1807, 0.9943], ["Se", 0.5073, 0.1798, 0.1184], ["W", 0.0078, 0.8473, 0.057], ["Se", 0.6752, 0.5135, 0.9946], ["Se", 0.6744, 0.5137, 0.1184], ["W", 0.0085, 0.3495, 0.0583], ["Se", 0.6764, 0.0145, 0.9947], ["Se", 0.6726, 0.0126, 0.119], ["Al", 0.7917, 0.5151, 0.4746], ["O", 0.7025, 0.4616, 0.3237], ["O", 0.6312, 0.6651, 0.8203], ["Al", 0.6921, 0.8514, 0.507], ["Al", 0.824, 0.4563, 0.3646], ["O", 0.9552, 0.1469, 0.6253], ["N", 0.1904, 0.1358, 0.3679], ["O", 0.6527, 0.9109, 0.3875], ["Al", 0.0015, 0.0533, 0.5], ["O", 0.3322, 0.1435, 0.5687], ["O", 0.9248, 0.0067, 0.7192], ["O", 0.1579, 0.6342, 0.3664], ["O", 0.1324, 0.989, 0.7729], ["O", 0.5403, 0.3915, 0.8762], ["N", 0.9364, 0.5967, 0.6015], ["O", 0.3897, 0.0897, 0.6656], ["Al", 0.4078, 0.5886, 0.4453], ["Al", 0.0891, 0.2227, 0.8565], ["O", 0.8014, 0.1627, 0.4264], ["Al", 0.0692, 0.8115, 0.7614], ["O", 0.6078, 0.944, 0.4887], ["O", 0.0579, 0.7485, 0.6997], ["Al", 0.5274, 0.2947, 0.7675], ["Al", 0.0746, 0.1839, 0.3363], ["Al", 0.5536, 0.0188, 0.5352], ["O", 0.9625, 0.1001, 0.8955], ["O", 0.1243, 0.8681, 0.4106], ["O", 0.2936, 0.9484, 0.8447], ["N", 0.7053, 0.8597, 0.6448], ["O", 0.8817, 0.4564, 0.5107], ["O", 0.0967, 0.7149, 0.5041], ["Al", 0.2832, 0.1633, 0.3094], ["O", 0.7771, 0.1489, 0.7791], ["N", 0.4225, 0.6442, 0.3298], ["O", 0.6909, 0.0718, 0.5814], ["O", 0.4286, 0.1399, 0.3107], ["Al", 0.5912, 0.9195, 0.6186], ["Al", 0.0767, 0.4427, 0.3717], ["Al", 0.1462, 0.0387, 0.4259], ["N", 0.6231, 0.3143, 0.6076], ["N", 0.2584, 0.6655, 0.6667], ["O", 0.6777, 0.457, 0.7808], ["O", 0.8843, 0.7684, 0.2704], ["O", 0.4717, 0.0226, 0.4095], ["Al", 0.0845, 0.1087, 0.7494], ["O", 0.7854, 0.4026, 0.4267], ["O", 0.7554, 0.7266, 0.3623], ["O", 0.2709, 0.5126, 0.4949], ["Al", 0.6828, 0.3982, 0.8498], ["O", 0.1888, 0.8617, 0.614], ["O", 0.6582, 0.1486, 0.3305], ["O", 0.858, 0.4864, 0.8553], ["Al", 0.3346, 0.7174, 0.3634], ["Al", 0.1456, 0.6534, 0.7157], ["Al", 0.6176, 0.5397, 0.6844], ["O", 0.1957, 0.6196, 0.5671], ["Al", 0.2551, 0.0384, 0.6198], ["N", 0.0127, 0.1747, 0.793], ["O", 0.452, 0.9798, 0.7672], ["O", 0.5074, 0.6798, 0.5002], ["Al", 0.3472, 0.5763, 0.643], ["Al", 0.9439, 0.2954, 0.7902], ["O", 0.5289, 0.9349, 0.6745], ["Al", 0.8993, 0.9738, 0.6541], ["O", 0.3924, 0.741, 0.4252], ["Al", 0.4693, 0.1576, 0.4464], ["Al", 0.3597, 0.6558, 0.5401], ["O", 0.4477, 0.7888, 0.8303], ["N", 0.5475, 0.1617, 0.5066], ["O", 0.6455, 0.8307, 0.2936], ["Al", 0.7287, 0.6892, 0.4326], ["Al", 0.8307, 0.0151, 0.4125], ["Al", 0.041, 0.7953, 0.4683], ["O", 0.9133, 0.6964, 0.7903], ["Al", 0.3479, 0.3967, 0.698], ["N", 0.4415, 0.8514, 0.573], ["Al", 0.0413, 0.9038, 0.2793], ["O", 0.1956, 0.2463, 0.713], ["O", 0.0012, 0.0843, 0.4362], ["Al", 0.253, 0.0633, 0.8244], ["O", 0.5626, 0.6431, 0.413], ["Al", 0.7642, 0.4833, 0.6179], ["O", 0.9308, 0.6289, 0.3505], ["Al", 0.5526, 0.5659, 0.5367], ["Al", 0.1284, 0.2228, 0.6469], ["Al", 0.1159, 0.3589, 0.4911], ["Al", 0.8061, 0.1897, 0.3592], ["Al", 0.7475, 0.749, 0.609], ["Al", 0.0986, 0.7572, 0.3597], ["N", 0.6089, 0.2203, 0.7246], ["N", 0.1599, 0.7166, 0.7831], ["Al", 0.016, 0.7538, 0.6351], ["Al", 0.4712, 0.0238, 0.7037], ["O", 0.484, 0.3581, 0.7031], ["Al", 0.9733, 0.5756, 0.8065], ["O", 0.0706, 0.951, 0.4915], ["O", 0.7185, 0.6855, 0.7212], ["Al", 0.3753, 0.3149, 0.8573], ["N", 0.4696, 0.5824, 0.6924], ["Al", 0.275, 0.765, 0.6087], ["O", 0.455, 0.3783, 0.5364], ["O", 0.7046, 0.7369, 0.548], ["N", 0.421, 0.7913, 0.2216], ["Al", 0.541, 0.2571, 0.6653], ["O", 0.2667, 0.3868, 0.8572], ["Al", 0.7773, 0.3957, 0.7323], ["Al", 0.2993, 0.2291, 0.5182], ["O", 0.8787, 0.6771, 0.446], ["O", 0.1491, 0.8656, 0.3091], ["O", 0.665, 0.574, 0.62], ["O", 0.1408, 0.2242, 0.5186], ["O", 0.6584, 0.5484, 0.485], ["O", 0.3325, 0.4315, 0.41], ["N", 0.3109, 0.1683, 0.457], ["O", 0.3721, 0.232, 0.7971], ["Al", 0.6067, 0.7454, 0.3577], ["O", 0.7654, 0.9429, 0.8361], ["O", 0.895, 0.0975, 0.3492], ["Al", 0.0269, 0.5877, 0.5469], ["O", 0.6043, 0.2342, 0.8227], ["O", 0.9446, 0.2735, 0.521], ["N", 0.1463, 0.3663, 0.3332], ["Al", 0.5354, 0.322, 0.3319], ["N", 0.1133, 0.0891, 0.2737], ["O", 0.7831, 0.8597, 0.4529], ["Al", 0.5327, 0.9117, 0.4292], ["Al", 0.6014, 0.7993, 0.8178], ["O", 0.2144, 0.158, 0.8672], ["O", 0.4135, 0.8686, 0.3257], ["O", 0.432, 0.596, 0.5856], ["Al", 0.6144, 0.1221, 0.7825], ["Al", 0.8707, 0.3223, 0.4646], ["Al", 0.8085, 0.653, 0.318], ["O", 0.0426, 0.3959, 0.4378], ["O", 0.2542, 0.3911, 0.6413], ["N", 0.9435, 0.4423, 0.7573], ["O", 0.6594, 0.8755, 0.7561], ["Al", 0.3358, 0.8426, 0.8116], ["O", 0.7476, 0.4817, 0.6857], ["O", 0.1302, 0.0728, 0.6401], ["O", 0.9178, 0.835, 0.6299], ["Al", 0.5161, 0.2576, 0.5544], ["O", 0.8551, 0.0029, 0.5354], ["Al", 0.489, 0.0432, 0.3413], ["Al", 0.8652, 0.1435, 0.5676], ["O", 0.9063, 0.3681, 0.3495], ["O", 0.0113, 0.3446, 0.8527], ["Al", 0.4726, 0.7823, 0.2826], ["Al", 0.8254, 0.0207, 0.7748], ["Al", 0.3304, 0.4568, 0.3379], ["O", 0.5121, 0.2844, 0.3972], ["Al", 0.7373, 0.6413, 0.7825], ["Al", 0.6173, 0.767, 0.7044], ["N", 0.3975, 0.3495, 0.3192], ["Al", 0.3455, 0.2829, 0.4004], ["H", 0.7247, 0.9186, 0.2908], ["H", 0.1053, 0.126, 0.2401], ["H", 0.4417, 0.7488, 0.1925], ["H", 0.3319, 0.7872, 0.2159], ["H", 0.8267, 0.9907, 0.8646], ["H", 0.9927, 0.0509, 0.9157], ["H", 0.2879, 0.4794, 0.8565], ["H", 0.9735, 0.3797, 0.8766]]}, "structure_after_r2scan": {"lattice_angstrom": [[11.424, 0.0, 0.0], [-5.712, 9.894, 0.0], [0.0, 0.0, 26.858]], "sites_fractional": [["W", 0.2524, 0.7456, 0.0511], ["Se", 0.9191, 0.4117, 0.9894], ["Se", 0.9181, 0.4116, 0.1137], ["W", 0.4188, 0.0788, 0.0509], ["Se", 0.0853, 0.7454, 0.9891], ["Se", 0.0858, 0.7444, 0.1138], ["W", 0.2524, 0.2451, 0.0522], ["Se", 0.919, 0.9102, 0.991], ["Se", 0.9186, 0.9111, 0.114], ["W", 0.4184, 0.5785, 0.0514], ["Se", 0.0867, 0.2464, 0.9905], ["Se", 0.0854, 0.2454, 0.1143], ["W", 0.5853, 0.9121, 0.0513], ["Se", 0.2517, 0.5782, 0.9891], ["Se", 0.2522, 0.5791, 0.1135], ["W", 0.5858, 0.412, 0.0511], ["Se", 0.2517, 0.0787, 0.9894], ["Se", 0.2533, 0.0784, 0.1141], ["W", 0.7512, 0.7433, 0.0518], ["Se", 0.4176, 0.411, 0.9895], ["Se", 0.4198, 0.4127, 0.1138], ["W", 0.9187, 0.0787, 0.052], ["Se", 0.5856, 0.745, 0.9891], ["Se", 0.5854, 0.7452, 0.1135], ["W", 0.7519, 0.2445, 0.0514], ["Se", 0.4191, 0.9122, 0.9886], ["Se", 0.4189, 0.9133, 0.113], ["W", 0.9184, 0.5785, 0.0514], ["Se", 0.5863, 0.2456, 0.9888], ["Se", 0.5853, 0.2451, 0.1133], ["W", 0.0866, 0.9117, 0.0521], ["Se", 0.752, 0.5782, 0.9889], ["Se", 0.7518, 0.5774, 0.1139], ["W", 0.0858, 0.4124, 0.0519], ["Se", 0.7527, 0.0783, 0.9893], ["Se", 0.7513, 0.0781, 0.1139], ["Al", 0.7771, 0.5016, 0.4755], ["O", 0.6873, 0.4471, 0.3242], ["O", 0.6084, 0.6472, 0.8217], ["Al", 0.6758, 0.8369, 0.5079], ["Al", 0.8081, 0.4406, 0.3652], ["O", 0.936, 0.1318, 0.6271], ["N", 0.1744, 0.1206, 0.3685], ["O", 0.6387, 0.8973, 0.388], ["Al", 0.986, 0.0391, 0.5011], ["O", 0.3186, 0.1305, 0.5689], ["O", 0.9037, 0.9923, 0.7213], ["O", 0.144, 0.6203, 0.367], ["O", 0.11, 0.9744, 0.7753], ["O", 0.5172, 0.3764, 0.8777], ["N", 0.9213, 0.5848, 0.604], ["O", 0.3723, 0.0779, 0.6668], ["Al", 0.3933, 0.5749, 0.4454], ["Al", 0.0656, 0.2083, 0.8596], ["O", 0.7857, 0.1491, 0.4272], ["Al", 0.0496, 0.7978, 0.7633], ["O", 0.5926, 0.9298, 0.489], ["O", 0.0469, 0.7436, 0.7006], ["Al", 0.5048, 0.278, 0.7699], ["Al", 0.0596, 0.1701, 0.3365], ["Al", 0.5378, 0.0046, 0.5353], ["O", 0.9389, 0.0868, 0.8987], ["O", 0.1102, 0.8538, 0.4119], ["O", 0.2712, 0.9331, 0.8467], ["N", 0.6847, 0.8437, 0.6466], ["O", 0.8675, 0.4439, 0.5119], ["O", 0.0828, 0.7044, 0.5071], ["Al", 0.2676, 0.1478, 0.3098], ["O", 0.7527, 0.1289, 0.7824], ["N", 0.4091, 0.6304, 0.3297], ["O", 0.6747, 0.0566, 0.5818], ["O", 0.4129, 0.125, 0.3105], ["Al", 0.5733, 0.9068, 0.6198], ["Al", 0.062, 0.4291, 0.3722], ["Al", 0.1319, 0.0258, 0.4268], ["N", 0.6083, 0.3006, 0.609], ["N", 0.2469, 0.6581, 0.6669], ["O", 0.6553, 0.4408, 0.7826], ["O", 0.8687, 0.7524, 0.271], ["O", 0.4565, 0.0083, 0.4094], ["Al", 0.0633, 0.0957, 0.7517], ["O", 0.7714, 0.3893, 0.4278], ["O", 0.7434, 0.7142, 0.3634], ["O", 0.2555, 0.4979, 0.4952], ["Al", 0.6604, 0.3834, 0.8522], ["O", 0.1729, 0.8503, 0.614], ["O", 0.6435, 0.1372, 0.3312], ["O", 0.8353, 0.4757, 0.858], ["Al", 0.3208, 0.7039, 0.3629], ["Al", 0.1395, 0.6541, 0.7159], ["Al", 0.5984, 0.5236, 0.6864], ["O", 0.1792, 0.6038, 0.5684], ["Al", 0.2405, 0.0273, 0.6201], ["N", 0.9899, 0.1582, 0.796], ["O", 0.429, 0.9642, 0.7686], ["O", 0.4915, 0.666, 0.5007], ["Al", 0.3308, 0.5628, 0.6436], ["Al", 0.9184, 0.276, 0.7943], ["O", 0.5166, 0.9305, 0.6754], ["Al", 0.876, 0.9593, 0.6563], ["O", 0.379, 0.7278, 0.4248], ["Al", 0.455, 0.1443, 0.4467], ["Al", 0.343, 0.6404, 0.5405], ["O", 0.4284, 0.7769, 0.833], ["N", 0.5344, 0.1491, 0.5071], ["O", 0.6316, 0.8132, 0.2936], ["Al", 0.7153, 0.6767, 0.4333], ["Al", 0.8161, 0.002, 0.4136], ["Al", 0.0278, 0.7826, 0.4696], ["O", 0.8934, 0.6809, 0.7912], ["Al", 0.3277, 0.3828, 0.6998], ["N", 0.4257, 0.8374, 0.5731], ["Al", 0.0248, 0.889, 0.2809], ["O", 0.1744, 0.2328, 0.7148], ["O", 0.9861, 0.0717, 0.4375], ["Al", 0.2299, 0.0481, 0.827], ["O", 0.5489, 0.6292, 0.4135], ["Al", 0.7485, 0.4703, 0.6203], ["O", 0.9155, 0.6137, 0.3519], ["Al", 0.536, 0.5516, 0.5367], ["Al", 0.1099, 0.2088, 0.6483], ["Al", 0.1004, 0.3443, 0.4913], ["Al", 0.791, 0.1754, 0.3598], ["Al", 0.7298, 0.7345, 0.6104], ["Al", 0.0834, 0.7424, 0.3608], ["N", 0.5864, 0.2041, 0.727], ["N", 0.1401, 0.7021, 0.784], ["Al", 0.0007, 0.7449, 0.636], ["Al", 0.4524, 0.0122, 0.7053], ["O", 0.4631, 0.343, 0.7047], ["Al", 0.9519, 0.5586, 0.8084], ["O", 0.0563, 0.938, 0.4924], ["O", 0.6997, 0.6694, 0.7231], ["Al", 0.352, 0.3009, 0.8593], ["N", 0.4505, 0.5672, 0.6942], ["Al", 0.2593, 0.7538, 0.6079], ["O", 0.4405, 0.3656, 0.5375], ["O", 0.6873, 0.7224, 0.5495], ["N", 0.4125, 0.7758, 0.22], ["Al", 0.5246, 0.2452, 0.6668], ["O", 0.2435, 0.3723, 0.8591], ["Al", 0.7541, 0.3785, 0.7359], ["Al", 0.285, 0.2165, 0.5186], ["O", 0.8649, 0.6644, 0.4476], ["O", 0.1329, 0.8503, 0.3101], ["O", 0.6496, 0.5608, 0.6227], ["O", 0.1259, 0.2107, 0.5197], ["O", 0.644, 0.5352, 0.4859], ["O", 0.3177, 0.4182, 0.41], ["N", 0.297, 0.1557, 0.4574], ["O", 0.3496, 0.2171, 0.799], ["Al", 0.5934, 0.732, 0.3583], ["O", 0.7448, 0.9239, 0.8387], ["O", 0.8803, 0.0839, 0.3502], ["Al", 0.0103, 0.5742, 0.5488], ["O", 0.5829, 0.2194, 0.8246], ["O", 0.9291, 0.2591, 0.5217], ["N", 0.1312, 0.3526, 0.3331], ["Al", 0.5204, 0.3062, 0.332], ["N", 0.0978, 0.0747, 0.2745], ["O", 0.7682, 0.8465, 0.4541], ["Al", 0.5186, 0.8989, 0.4292], ["Al", 0.5801, 0.7827, 0.8201], ["O", 0.192, 0.1437, 0.8695], ["O", 0.401, 0.8549, 0.3248], ["O", 0.4151, 0.5809, 0.5863], ["Al", 0.5914, 0.1054, 0.785], ["Al", 0.8547, 0.3078, 0.4654], ["Al", 0.794, 0.6378, 0.3189], ["O", 0.0267, 0.3819, 0.4385], ["O", 0.2349, 0.378, 0.6433], ["N", 0.9153, 0.4197, 0.7626], ["O", 0.6383, 0.8576, 0.7582], ["Al", 0.3147, 0.8281, 0.8137], ["O", 0.7263, 0.4625, 0.688], ["O", 0.1176, 0.063, 0.6407], ["O", 0.9001, 0.824, 0.6319], ["Al", 0.5024, 0.2444, 0.5551], ["O", 0.8399, 0.9886, 0.5367], ["Al", 0.474, 0.0291, 0.3411], ["Al", 0.8487, 0.1292, 0.5682], ["O", 0.8916, 0.3537, 0.3503], ["O", 0.9857, 0.3256, 0.8569], ["Al", 0.4599, 0.7673, 0.282], ["Al", 0.8039, 0.0032, 0.7776], ["Al", 0.3149, 0.4426, 0.3377], ["O", 0.4977, 0.2696, 0.3972], ["Al", 0.7171, 0.6259, 0.7845], ["Al", 0.5982, 0.7503, 0.7063], ["N", 0.3818, 0.334, 0.3206], ["Al", 0.3313, 0.2691, 0.4001], ["H", 0.714, 0.8971, 0.2882], ["H", 0.09, 0.1089, 0.2404], ["H", 0.43, 0.7296, 0.1914], ["H", 0.3284, 0.7807, 0.2128], ["H", 0.8034, 0.9752, 0.8675], ["H", 0.9665, 0.0295, 0.9149], ["H", 0.2641, 0.4648, 0.859], ["H", 0.9492, 0.36, 0.8816]]}, "definitions": "The barrier for holes is the channel's valence edge less the insulator's, and that for electrons is the insulator's conduction edge less the channel's. By our own rule, the glass's valence edge passes over one filled level for every 20 anions, which in oxides usually puts it 0.2 to 0.7 eV under the highest, and with nitrogen can put it further. Its conduction edge passes over up to as many empty levels that are spread over fewer than ten atoms.", "run_times": ["r²SCAN and HSE06 on the channel in our DFT code, 2 runs (3 to 12 atoms): 24 to 45 s each on 16 vCPUs (AMD EPYC, Intel Xeon).", "melt, quench and vibrations of the glass with PET-MAD, 6 runs (130 atoms): 1,934 to 3,005 s each on 4 vCPUs (AMD EPYC).", "r²SCAN relaxation of the glass in our DFT code, 6 runs (130 atoms): 76 to 394 s each on 16 vCPUs (AMD EPYC, Intel Xeon).", "levels of the glass in our DFT code, once with HSE06 and twice with dielectric-dependent PBE0, 6 runs (130 atoms): 138 to 437 s each on 16 vCPUs (AMD EPYC, Intel Xeon).", "melt and quench of the film with PET-MAD, 16 runs (163 atoms): 1,079 to 4,240 s each on 4 vCPUs (AMD EPYC, Intel Xeon).", "relaxation of the sheet on the film with PET-MAD and D3, 16 runs (199 atoms): 601 to 981 s each on 4 vCPUs (AMD EPYC).", "r²SCAN+rVV10 relaxation of the stack in our DFT code, 16 runs (199 atoms): 67 to 233 s each on 16 vCPUs (AMD EPYC, Intel Xeon)."]}